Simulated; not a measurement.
{"formula": "LaMg4Zn2", "space_group": "Cmmm", "property": "relaxed structure and formation energy", "method": {"name": "r²SCAN", "program": "dft", "known_error": "On alloys and other crystals with few anions or none in our tests, it missed measured formation enthalpies by 0.05 eV per atom and volumes by 1.5% on average. Its competing phases and elements may have used any of our builds. Put on one zero, their energies agreed within 0.13 meV per atom in nine of ten, but about one magnetic run in fifty ended in another state."}, "notes": ["A learned potential took the relaxation's first steps, and DFT finished it. No distortion of lower symmetry was looked for, except any that an order of spins or orbitals brings, so the crystal may be unstable against one.", "The hull is built from a list of measured and predicted phases of these elements, in the same method. Most of those were relaxed by a learned potential and then loosely by DFT, which in a few left the potential's cell as it was.", "The states at the Fermi level are averaged over about 0.1 eV.", "A label such as Mg1 counts that element's sites, in the structure's order.", "The formation energy is relative to double hcp La, hcp Mg and hcp Zn.", "Our list of phases has no other structure of this formula, so none was compared."], "values": {"formation_energy_eV_per_atom": -0.203, "energy_above_hull_meV_per_atom": 3, "cohesive_energy_eV_per_atom": 2.16, "band_gap_eV": 0.0, "states_at_fermi_level_per_eV_per_atom": 0.55, "unenhanced_sommerfeld_coefficient_mJ_per_K2_per_mol_of_atoms": 1.3, "density_g_per_cm3": 3.83, "volume_Å3_per_atom": 22.74, "magnetic_order": "none", "dimensions_of_bonding": 3, "is_polar": false, "nearest_neighbours_Å": {"Zn–Zn": 2.43, "Mg–Zn": 2.74, "La–Zn": 3.4}, "neighbours": {"La": "8 Zn at 3.40 Å and 8 Mg (4 at 3.59 and 4 at 3.63 Å)", "Mg1": "2 Zn at 2.78 Å (110° apart), 8 Mg (2 at 3.16, 4 at 3.18 and 2 at 3.19 Å) and 2 La at 3.59 Å [cuboctahedron]", "Mg2": "2 Zn at 2.74 Å (108° apart), 8 Mg (2 at 3.15, 4 at 3.18 and 2 at 3.19 Å) and 2 La at 3.63 Å", "Zn": "1 Zn at 2.43 Å, 4 Mg (2 at 2.74 and 2 at 2.78 Å) and 4 La at 3.40 Å"}, "lowest_mixture_of_other_formulas": [{"formula": "LaMg8Zn4", "space_group": "I4/mmm", "share_of_atoms": 0.384, "formation_energy_eV_per_atom": -0.171, "structure_is_from": "Alexandria"}, {"formula": "LaMgZn2", "space_group": "Fm-3m", "share_of_atoms": 0.335, "formation_energy_eV_per_atom": -0.341, "structure_is_from": "the Materials Project"}, {"formula": "La2Mg17", "space_group": "P6_3/mmc", "share_of_atoms": 0.281, "formation_energy_eV_per_atom": -0.093, "structure_is_from": "the Materials Project"}], "energy_above_that_mixture_meV_per_atom": 3}, "structure": {"cell": {"a": 4.439, "b": 15.764, "c": 4.549}, "sites": [["La", "2a", 0, 0, 0], ["Mg", "4i", 0, 0.3211, 0], ["Mg", "4j", 0, 0.1792, 0.5], ["Zn", "4j", 0, 0.423, 0.5]], "relaxed_in": "r²SCAN", "before_relaxation": {"source": "a calculated one from the Alexandria database", "space_group": "Cmmm", "cell": {"a": 4.356, "b": 16.223, "c": 4.568}, "sites": [["La", "2a", 0, 0, 0], ["Mg", "4i", 0, 0.322, 0], ["Mg", "4j", 0, 0.1792, 0.5], ["Zn", "4j", 0, 0.4239, 0.5]]}}, "notes_on_the_results": {"notes": ["The relaxed crystal is itself among the listed phases, one from Alexandria.", "No lower state came from starting with parallel or opposed spins."]}, "run_times": {"relaxation_and_ground_state": ["The learned potential PET-MAD, first guess at the structure, which DFT may not use (7 atoms): 14 s on 4 vCPUs (AMD EPYC).", "r²SCAN single point, 8 runs (7 atoms): from 6 s (240 k-points, light settings) to 18 s (576 k-points) on 4 vCPUs (AMD EPYC), summing to 98 s.", "r²SCAN single point, 4 runs (14 atoms, spin-polarised, light settings): from 8 s (108 k-points) to 10 s (120 k-points) on 16 vCPUs (AMD EPYC), summing to 38 s.", "r²SCAN relaxation, 3 runs (7 atoms): from 7 s (280 k-points, 2 steps) to 16 s (576 k-points, 8 steps) on 16 vCPUs (AMD EPYC), summing to 35 s.", "r²SCAN single point with band energies (7 atoms, 280 k-points, bands at 262 k-points): 9 s on 16 vCPUs (AMD EPYC).", "Together these used 29 vCPU-minutes."]}}